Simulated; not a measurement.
{"formula": "LaFe4Sb12", "space_group": "Im-3", "property": "phonon-limited electrical resistivity", "method": {"name": "An attempt at harmonic phonons and their coupling to each spin's electrons by linear response in PBEsol, without spin–orbit coupling", "program": "dft", "known_error": "It leaves out magnons and disorder of the spins, and in our tests it gave 0.24 to 0.79 times the measured resistivities of seven magnets that are ordered at 300 K, and Fe's current a polarisation of 21%, against 77% measured in a film (arXiv:2412.20531)."}, "notes": ["It's in PBEsol since we don't run r²SCAN's linear response on magnets.", "The remaining notes are on the crystal's structure and ground state.", "r²SCAN puts the magnetic metals Cr, Fe and Co too low in energy beside many of their compounds, so one that has been made can seem unstable, most of all where that element is among its competing phases.", "r²SCAN can give a metal moments that are too large, or that the real one lacks, and can choose the wrong order."], "values": {"resistivity_300K_microohm_cm": null}, "structure": {"cell": {"a": 9.173}, "sites": [["La", "2a", 0, 0, 0], ["Fe", "8c", 0.25, 0.25, 0.25], ["Sb", "24g", 0, 0.1614, 0.3364]], "relaxed_in": "r²SCAN", "starting_structure": "a calculated one from the Materials Project"}, "ground_state": {"method": "r²SCAN", "program": "dft", "energy_above_hull_meV_per_atom": 46, "magnetic_order": "antiferromagnetic"}, "notes_on_the_results": {"notes": ["No value is given. PBEsol loses its moments, so the response would be of another state than the ground state's. Either state may be the real one."]}, "run_times": {"this_property": ["PBEsol single point (34 atoms, 3×3×3 k-mesh, spin-polarised): 23 s on 4 vCPUs (AMD EPYC).", "PBEsol single point, 2 runs (34 atoms, 128 k-points): 9 s and 99 s (spin-polarised) on 16 vCPUs.", "PBEsol relaxation (34 atoms, 54 k-points, 5 steps): 12 s on 16 vCPUs (AMD EPYC).", "Together these used 34 vCPU-minutes."]}}